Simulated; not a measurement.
{"series": "A molecule breaks one of a surface atom's bonds (the proton's relay: H₂O; the surface: Si₀.₅Ge₀.₅(100)-(2×1), with one H on each dimer atom; the site: 1; the bond: to H; the atom's end groups: H; the atom's bonds to the solid: 3)", "what_changes": "the etchant", "about": "These values are gathered from the members' own records, and the series may have further members that aren't given here. A pair of members is compared in the methods that have both. The methods disagree on it if two put it in opposite orders, each by more than any stated margin, and it's otherwise too close to tell if one is within that margin. Signs are counted likewise. A percentage is null where the mean size is within the margin. Agreement between methods doesn't show that they're right.", "quantities": [{"quantity": "the barrier from the lowest earlier minimum on the surface to the saddle, in eV", "methods_and_checks": ["Plane-wave PAW DFT on slabs in the DFT code, with no zero-point terms. A learned potential proposed the structures, r²SCAN+rVV10 converged them, and any other method is a single point on those. Where 17 saddles from the same search were set against experiments, mostly for small molecules on silicon and metals, r²SCAN+rVV10's energy from the gas was off by 0.38 eV on average (70% of their mean size), and too low in 16. Against seven measured activation energies of eliminations from silanes, halodisilanes and germanes in the gas, r²SCAN+rVV10 with zero-point terms was off by 0.18 eV on average (8%), and missed our mark on the changes between like reactions (0.28 eV off, or about 100% of their mean size). On those molecules ωB97M-V (7%) and CCSD(T) (5%) met our marks. The highest step of one atom's removal didn't predict the measured activation energies of eight whole etches of Si and SiO₂, and missed our mark. Three of those, all by halogens or their atoms, had a stage for which no path to a stable product was found, and the other five were off by 0.8 eV on average (about 80%). RPBE has no dispersion term, so can put a state that dispersion binds, as it does a large adsorbed molecule, far too high. The methods' agreement is therefore also counted without it. A value “on a cluster” is a hybrid's on the slab, corrected to the named method on a cluster that is cut from it, and so isn't independent of that hybrid's."], "members": [{"member": "HF", "note": "Its own record lists a doubt.", "r²SCAN+rVV10": 1.47, "CCSD(T) on a cluster": 1.98, "HSE06-D3(BJ)": 1.62, "rev-vdW-DF2": 1.29, "RPBE": 1.24, "ωB97M-V": 1.84}, {"member": "H₂O", "note": "Its own record lists a doubt.", "r²SCAN+rVV10": 1.69, "CCSD(T) on a cluster": 2.28, "HSE06-D3(BJ)": 1.81, "rev-vdW-DF2": 1.54, "RPBE": 1.55, "ωB97M-V": 2.18}], "agreement": {"margin": 0.03, "all methods but CCSD(T) on a cluster and RPBE": {"on_each_member's_sign": {"agree": 2, "disagree": 0}, "on_each_pair's_order": {"agree": 1, "disagree": 0}}, "all methods": {"on_each_member's_sign": {"agree": 2, "disagree": 0}, "on_each_pair's_order": {"agree": 1, "disagree": 0}}, "HSE06-D3(BJ) against r²SCAN+rVV10": {"on_each_member's_sign": {"agree": 2, "disagree": 0}, "on_each_pair's_order": {"agree": 1, "disagree": 0}, "mean_difference": 0.135, "mean_absolute_difference_as_percent_of_the_mean_size": 8.5, "mean_absolute_difference_in_changes_between_members_as_percent_of_their_mean_size": 13.6}, "rev-vdW-DF2 against r²SCAN+rVV10": {"on_each_member's_sign": {"agree": 2, "disagree": 0}, "on_each_pair's_order": {"agree": 1, "disagree": 0}, "mean_difference": -0.165, "mean_absolute_difference_as_percent_of_the_mean_size": 10.4, "mean_absolute_difference_in_changes_between_members_as_percent_of_their_mean_size": 13.6}, "ωB97M-V against r²SCAN+rVV10": {"on_each_member's_sign": {"agree": 2, "disagree": 0}, "on_each_pair's_order": {"agree": 1, "disagree": 0}, "mean_difference": 0.43, "mean_absolute_difference_as_percent_of_the_mean_size": 27.2, "mean_absolute_difference_in_changes_between_members_as_percent_of_their_mean_size": 54.5}, "CCSD(T) on a cluster against r²SCAN+rVV10": {"on_each_member's_sign": {"agree": 2, "disagree": 0}, "on_each_pair's_order": {"agree": 1, "disagree": 0}, "mean_difference": 0.55, "mean_absolute_difference_as_percent_of_the_mean_size": 34.8, "mean_absolute_difference_in_changes_between_members_as_percent_of_their_mean_size": 36.4}, "RPBE against r²SCAN+rVV10": {"on_each_member's_sign": {"agree": 2, "disagree": 0}, "on_each_pair's_order": {"agree": 1, "disagree": 0}, "mean_difference": -0.185, "mean_absolute_difference_as_percent_of_the_mean_size": 11.7, "mean_absolute_difference_in_changes_between_members_as_percent_of_their_mean_size": 40.9}}}, {"quantity": "the largest rise on the whole way from the reactants to the products, any desorption included, in eV", "methods_and_checks": ["Plane-wave PAW DFT on slabs in the DFT code, with no zero-point terms. A learned potential proposed the structures, r²SCAN+rVV10 converged them, and any other method is a single point on those. Where 17 saddles from the same search were set against experiments, mostly for small molecules on silicon and metals, r²SCAN+rVV10's energy from the gas was off by 0.38 eV on average (70% of their mean size), and too low in 16. Against seven measured activation energies of eliminations from silanes, halodisilanes and germanes in the gas, r²SCAN+rVV10 with zero-point terms was off by 0.18 eV on average (8%), and missed our mark on the changes between like reactions (0.28 eV off, or about 100% of their mean size). On those molecules ωB97M-V (7%) and CCSD(T) (5%) met our marks. The highest step of one atom's removal didn't predict the measured activation energies of eight whole etches of Si and SiO₂, and missed our mark. Three of those, all by halogens or their atoms, had a stage for which no path to a stable product was found, and the other five were off by 0.8 eV on average (about 80%). RPBE has no dispersion term, so can put a state that dispersion binds, as it does a large adsorbed molecule, far too high. The methods' agreement is therefore also counted without it. A value “on a cluster” is a hybrid's on the slab, corrected to the named method on a cluster that is cut from it, and so isn't independent of that hybrid's."], "members": [{"member": "HF", "note": "Its own record lists a doubt.", "r²SCAN+rVV10": 1.47, "CCSD(T) on a cluster": 1.98, "HSE06-D3(BJ)": 1.62, "rev-vdW-DF2": 1.29, "RPBE": 1.28, "ωB97M-V": 1.84}, {"member": "H₂O", "note": "Its own record lists a doubt.", "r²SCAN+rVV10": 1.69, "CCSD(T) on a cluster": 2.28, "HSE06-D3(BJ)": 1.81, "rev-vdW-DF2": 1.54, "RPBE": 1.68, "ωB97M-V": 2.18}], "agreement": {"margin": 0.03, "all methods but CCSD(T) on a cluster and RPBE": {"on_each_member's_sign": {"agree": 2, "disagree": 0}, "on_each_pair's_order": {"agree": 1, "disagree": 0}}, "all methods": {"on_each_member's_sign": {"agree": 2, "disagree": 0}, "on_each_pair's_order": {"agree": 1, "disagree": 0}}, "HSE06-D3(BJ) against r²SCAN+rVV10": {"on_each_member's_sign": {"agree": 2, "disagree": 0}, "on_each_pair's_order": {"agree": 1, "disagree": 0}, "mean_difference": 0.135, "mean_absolute_difference_as_percent_of_the_mean_size": 8.5, "mean_absolute_difference_in_changes_between_members_as_percent_of_their_mean_size": 13.6}, "rev-vdW-DF2 against r²SCAN+rVV10": {"on_each_member's_sign": {"agree": 2, "disagree": 0}, "on_each_pair's_order": {"agree": 1, "disagree": 0}, "mean_difference": -0.165, "mean_absolute_difference_as_percent_of_the_mean_size": 10.4, "mean_absolute_difference_in_changes_between_members_as_percent_of_their_mean_size": 13.6}, "ωB97M-V against r²SCAN+rVV10": {"on_each_member's_sign": {"agree": 2, "disagree": 0}, "on_each_pair's_order": {"agree": 1, "disagree": 0}, "mean_difference": 0.43, "mean_absolute_difference_as_percent_of_the_mean_size": 27.2, "mean_absolute_difference_in_changes_between_members_as_percent_of_their_mean_size": 54.5}, "CCSD(T) on a cluster against r²SCAN+rVV10": {"on_each_member's_sign": {"agree": 2, "disagree": 0}, "on_each_pair's_order": {"agree": 1, "disagree": 0}, "mean_difference": 0.55, "mean_absolute_difference_as_percent_of_the_mean_size": 34.8, "mean_absolute_difference_in_changes_between_members_as_percent_of_their_mean_size": 36.4}, "RPBE against r²SCAN+rVV10": {"on_each_member's_sign": {"agree": 2, "disagree": 0}, "on_each_pair's_order": {"agree": 1, "disagree": 0}, "mean_difference": -0.1, "mean_absolute_difference_as_percent_of_the_mean_size": 6.3, "mean_absolute_difference_in_changes_between_members_as_percent_of_their_mean_size": 81.8}}}, {"quantity": "the saddle's energy from the gas, in eV", "methods_and_checks": ["Plane-wave PAW DFT on slabs in the DFT code, with no zero-point terms. A learned potential proposed the structures, r²SCAN+rVV10 converged them, and any other method is a single point on those. Where 17 saddles from the same search were set against experiments, mostly for small molecules on silicon and metals, r²SCAN+rVV10's energy from the gas was off by 0.38 eV on average (70% of their mean size), and too low in 16. Against seven measured activation energies of eliminations from silanes, halodisilanes and germanes in the gas, r²SCAN+rVV10 with zero-point terms was off by 0.18 eV on average (8%), and missed our mark on the changes between like reactions (0.28 eV off, or about 100% of their mean size). On those molecules ωB97M-V (7%) and CCSD(T) (5%) met our marks. The highest step of one atom's removal didn't predict the measured activation energies of eight whole etches of Si and SiO₂, and missed our mark. Three of those, all by halogens or their atoms, had a stage for which no path to a stable product was found, and the other five were off by 0.8 eV on average (about 80%). RPBE has no dispersion term, so can put a state that dispersion binds, as it does a large adsorbed molecule, far too high. The methods' agreement is therefore also counted without it. A value “on a cluster” is a hybrid's on the slab, corrected to the named method on a cluster that is cut from it, and so isn't independent of that hybrid's."], "members": [{"member": "HF", "note": "Its own record lists a doubt.", "r²SCAN+rVV10": 0.66, "CCSD(T) on a cluster": 1.31, "HSE06-D3(BJ)": 0.94, "rev-vdW-DF2": 0.62, "RPBE": 1.28, "ωB97M-V": 1.1}, {"member": "H₂O", "note": "Its own record lists a doubt.", "r²SCAN+rVV10": 1.03, "CCSD(T) on a cluster": 1.64, "HSE06-D3(BJ)": 1.23, "rev-vdW-DF2": 1.01, "RPBE": 1.68, "ωB97M-V": 1.51}], "agreement": {"margin": 0.03, "all methods but CCSD(T) on a cluster and RPBE": {"on_each_member's_sign": {"agree": 2, "disagree": 0}, "on_each_pair's_order": {"agree": 1, "disagree": 0}}, "all methods": {"on_each_member's_sign": {"agree": 2, "disagree": 0}, "on_each_pair's_order": {"agree": 1, "disagree": 0}}, "HSE06-D3(BJ) against r²SCAN+rVV10": {"on_each_member's_sign": {"agree": 2, "disagree": 0}, "on_each_pair's_order": {"agree": 1, "disagree": 0}, "mean_difference": 0.24, "mean_absolute_difference_as_percent_of_the_mean_size": 28.4, "mean_absolute_difference_in_changes_between_members_as_percent_of_their_mean_size": 21.6}, "rev-vdW-DF2 against r²SCAN+rVV10": {"on_each_member's_sign": {"agree": 2, "disagree": 0}, "on_each_pair's_order": {"agree": 1, "disagree": 0}, "mean_difference": -0.03, "mean_absolute_difference_as_percent_of_the_mean_size": 3.6, "mean_absolute_difference_in_changes_between_members_as_percent_of_their_mean_size": 5.4}, "ωB97M-V against r²SCAN+rVV10": {"on_each_member's_sign": {"agree": 2, "disagree": 0}, "on_each_pair's_order": {"agree": 1, "disagree": 0}, "mean_difference": 0.46, "mean_absolute_difference_as_percent_of_the_mean_size": 54.4, "mean_absolute_difference_in_changes_between_members_as_percent_of_their_mean_size": 10.8}, "CCSD(T) on a cluster against r²SCAN+rVV10": {"on_each_member's_sign": {"agree": 2, "disagree": 0}, "on_each_pair's_order": {"agree": 1, "disagree": 0}, "mean_difference": 0.63, "mean_absolute_difference_as_percent_of_the_mean_size": 74.6, "mean_absolute_difference_in_changes_between_members_as_percent_of_their_mean_size": 10.8}, "RPBE against r²SCAN+rVV10": {"on_each_member's_sign": {"agree": 2, "disagree": 0}, "on_each_pair's_order": {"agree": 1, "disagree": 0}, "mean_difference": 0.635, "mean_absolute_difference_as_percent_of_the_mean_size": 75.1, "mean_absolute_difference_in_changes_between_members_as_percent_of_their_mean_size": 8.1}}}, {"quantity": "the adsorption energy, in eV", "methods_and_checks": ["Plane-wave PAW DFT on slabs in the DFT code, with no zero-point terms. A learned potential proposed the structures, r²SCAN+rVV10 converged them, and any other method is a single point on those. Where 17 saddles from the same search were set against experiments, mostly for small molecules on silicon and metals, r²SCAN+rVV10's energy from the gas was off by 0.38 eV on average (70% of their mean size), and too low in 16. Against seven measured activation energies of eliminations from silanes, halodisilanes and germanes in the gas, r²SCAN+rVV10 with zero-point terms was off by 0.18 eV on average (8%), and missed our mark on the changes between like reactions (0.28 eV off, or about 100% of their mean size). On those molecules ωB97M-V (7%) and CCSD(T) (5%) met our marks. The highest step of one atom's removal didn't predict the measured activation energies of eight whole etches of Si and SiO₂, and missed our mark. Three of those, all by halogens or their atoms, had a stage for which no path to a stable product was found, and the other five were off by 0.8 eV on average (about 80%). RPBE has no dispersion term, so can put a state that dispersion binds, as it does a large adsorbed molecule, far too high. The methods' agreement is therefore also counted without it. A value “on a cluster” is a hybrid's on the slab, corrected to the named method on a cluster that is cut from it, and so isn't independent of that hybrid's."], "members": [{"member": "HF", "note": "Its own record lists a doubt.", "r²SCAN+rVV10": -0.8, "CCSD(T) on a cluster": -0.67, "HSE06-D3(BJ)": -0.68, "rev-vdW-DF2": -0.67, "RPBE": 0.04, "ωB97M-V": -0.74}, {"member": "H₂O", "note": "Its own record lists a doubt.", "r²SCAN+rVV10": -0.66, "CCSD(T) on a cluster": -0.64, "HSE06-D3(BJ)": -0.58, "rev-vdW-DF2": -0.54, "RPBE": 0.13, "ωB97M-V": -0.67}], "agreement": {"margin": 0.03, "all methods but CCSD(T) on a cluster and RPBE": {"on_each_member's_sign": {"agree": 2, "disagree": 0}, "on_each_pair's_order": {"agree": 1, "disagree": 0}}, "all methods": {"on_each_member's_sign": {"agree": 0, "disagree": 2}, "on_each_pair's_order": {"agree": 0, "disagree": 0, "too_close_to_tell": 1}}, "HSE06-D3(BJ) against r²SCAN+rVV10": {"on_each_member's_sign": {"agree": 2, "disagree": 0}, "on_each_pair's_order": {"agree": 1, "disagree": 0}, "mean_difference": 0.1, "mean_absolute_difference_as_percent_of_the_mean_size": 13.7, "mean_absolute_difference_in_changes_between_members_as_percent_of_their_mean_size": 28.6}, "rev-vdW-DF2 against r²SCAN+rVV10": {"on_each_member's_sign": {"agree": 2, "disagree": 0}, "on_each_pair's_order": {"agree": 1, "disagree": 0}, "mean_difference": 0.125, "mean_absolute_difference_as_percent_of_the_mean_size": 17.1, "mean_absolute_difference_in_changes_between_members_as_percent_of_their_mean_size": 7.1}, "ωB97M-V against r²SCAN+rVV10": {"on_each_member's_sign": {"agree": 2, "disagree": 0}, "on_each_pair's_order": {"agree": 1, "disagree": 0}, "mean_difference": 0.025, "mean_absolute_difference_as_percent_of_the_mean_size": 4.8, "mean_absolute_difference_in_changes_between_members_as_percent_of_their_mean_size": 50.0}, "CCSD(T) on a cluster against r²SCAN+rVV10": {"on_each_member's_sign": {"agree": 2, "disagree": 0}, "on_each_pair's_order": {"agree": 0, "disagree": 0, "too_close_to_tell": 1}, "mean_difference": 0.075, "mean_absolute_difference_as_percent_of_the_mean_size": 10.3, "mean_absolute_difference_in_changes_between_members_as_percent_of_their_mean_size": 78.6}, "RPBE against r²SCAN+rVV10": {"on_each_member's_sign": {"agree": 0, "disagree": 2}, "on_each_pair's_order": {"agree": 1, "disagree": 0}, "mean_difference": 0.815, "mean_absolute_difference_as_percent_of_the_mean_size": 111.6, "mean_absolute_difference_in_changes_between_members_as_percent_of_their_mean_size": 35.7}}}, {"quantity": "the reaction energy, in eV", "methods_and_checks": ["Plane-wave PAW DFT on slabs in the DFT code, with no zero-point terms. A learned potential proposed the structures, r²SCAN+rVV10 converged them, and any other method is a single point on those. Where 17 saddles from the same search were set against experiments, mostly for small molecules on silicon and metals, r²SCAN+rVV10's energy from the gas was off by 0.38 eV on average (70% of their mean size), and too low in 16. Against seven measured activation energies of eliminations from silanes, halodisilanes and germanes in the gas, r²SCAN+rVV10 with zero-point terms was off by 0.18 eV on average (8%), and missed our mark on the changes between like reactions (0.28 eV off, or about 100% of their mean size). On those molecules ωB97M-V (7%) and CCSD(T) (5%) met our marks. The highest step of one atom's removal didn't predict the measured activation energies of eight whole etches of Si and SiO₂, and missed our mark. Three of those, all by halogens or their atoms, had a stage for which no path to a stable product was found, and the other five were off by 0.8 eV on average (about 80%). RPBE has no dispersion term, so can put a state that dispersion binds, as it does a large adsorbed molecule, far too high. The methods' agreement is therefore also counted without it. A value “on a cluster” is a hybrid's on the slab, corrected to the named method on a cluster that is cut from it, and so isn't independent of that hybrid's."], "members": [{"member": "HF", "note": "Its own record lists a doubt.", "r²SCAN+rVV10": -0.39, "CCSD(T) on a cluster": -0.21, "HSE06-D3(BJ)": -0.21, "rev-vdW-DF2": -0.4, "RPBE": -0.32, "ωB97M-V": -0.27}, {"member": "H₂O", "note": "Its own record lists a doubt.", "r²SCAN+rVV10": 0.0, "CCSD(T) on a cluster": 0.1, "HSE06-D3(BJ)": 0.13, "rev-vdW-DF2": -0.03, "RPBE": 0.11, "ωB97M-V": 0.1}], "agreement": {"margin": 0.03, "all methods but CCSD(T) on a cluster and RPBE": {"on_each_member's_sign": {"agree": 1, "disagree": 0, "too_close_to_tell": 1}, "on_each_pair's_order": {"agree": 1, "disagree": 0}}, "all methods": {"on_each_member's_sign": {"agree": 1, "disagree": 0, "too_close_to_tell": 1}, "on_each_pair's_order": {"agree": 1, "disagree": 0}}, "HSE06-D3(BJ) against r²SCAN+rVV10": {"on_each_member's_sign": {"agree": 1, "disagree": 0, "too_close_to_tell": 1}, "on_each_pair's_order": {"agree": 1, "disagree": 0}, "mean_difference": 0.155, "mean_absolute_difference_as_percent_of_the_mean_size": 79.5, "mean_absolute_difference_in_changes_between_members_as_percent_of_their_mean_size": 12.8}, "rev-vdW-DF2 against r²SCAN+rVV10": {"on_each_member's_sign": {"agree": 1, "disagree": 0, "too_close_to_tell": 1}, "on_each_pair's_order": {"agree": 1, "disagree": 0}, "mean_difference": -0.02, "mean_absolute_difference_as_percent_of_the_mean_size": 10.3, "mean_absolute_difference_in_changes_between_members_as_percent_of_their_mean_size": 5.1}, "ωB97M-V against r²SCAN+rVV10": {"on_each_member's_sign": {"agree": 1, "disagree": 0, "too_close_to_tell": 1}, "on_each_pair's_order": {"agree": 1, "disagree": 0}, "mean_difference": 0.11, "mean_absolute_difference_as_percent_of_the_mean_size": 56.4, "mean_absolute_difference_in_changes_between_members_as_percent_of_their_mean_size": 5.1}, "CCSD(T) on a cluster against r²SCAN+rVV10": {"on_each_member's_sign": {"agree": 1, "disagree": 0, "too_close_to_tell": 1}, "on_each_pair's_order": {"agree": 1, "disagree": 0}, "mean_difference": 0.14, "mean_absolute_difference_as_percent_of_the_mean_size": 71.8, "mean_absolute_difference_in_changes_between_members_as_percent_of_their_mean_size": 20.5}, "RPBE against r²SCAN+rVV10": {"on_each_member's_sign": {"agree": 1, "disagree": 0, "too_close_to_tell": 1}, "on_each_pair's_order": {"agree": 1, "disagree": 0}, "mean_difference": 0.09, "mean_absolute_difference_as_percent_of_the_mean_size": 46.2, "mean_absolute_difference_in_changes_between_members_as_percent_of_their_mean_size": 10.3}}}]}